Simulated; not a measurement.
{"formula": "FrUS2", "space_group": "P6_3/mmc", "property": "magnetic ground state among collinear orders", "method": {"name": "r²SCAN+rVV10", "program": "dft", "known_error": "On compounds of Ce, Yb and the actinides in our tests, it told rightly whether a magnet has a net moment or is an antiferromagnet in 29 of 41, and gave moments to 30 of 43 that have no magnetic order."}, "notes": ["The moments are spins alone, and a site's is that within a sphere whose radius is about 0.4 of its atom's shortest bond.", "The polarisation is averaged over about 0.1 eV.", "A partly filled 5f shell has several states in r²SCAN, and a calculation can end in one that is up to 0.1 eV per atom above the lowest, with another gap and another ranking of the magnetic orders. In our tests, r²SCAN's volumes for metals with moments on uranium ran from 4% too small to 7% too large.", "The moments on uranium are the spins alone, without the orbital moment, which opposes the spin and is usually as large or larger. The real moments on uranium, and their order, may be quite different, and in many such metals they vanish.", "r²SCAN+rVV10 can give a metal moments that are too large, or that the real one lacks, and can choose the wrong order."], "caution": "Some of these results are doubtful; see the notes after them.", "values": {"magnetic_order": "ferromagnetic", "kind_of_order_is_decided_in_this_method": false, "net_moment_μB_per_formula_unit": 3.0, "magnetisation_T": 0.28, "site_moments_μB": {"U": 2.55}, "spin_polarisation_at_fermi_level_percent": 100, "whole_band_gap_of_the_insulating_spin_eV": 3.1, "list_of_orders": [{"order": "spins opposed in none of the U–U pairs at 4.16 Å and half at 8.23 Å", "energy_meV_per_magnetic_atom": -0.1}, {"order": "parallel spins", "energy_meV_per_magnetic_atom": 0}, {"order": "spins opposed in none of the U–U pairs at 4.16 Å and all at 8.23 Å", "energy_meV_per_magnetic_atom": 1.2}, {"order": "spins opposed in 1/3 of the U–U pairs at 4.16 Å and half at 8.23 Å", "energy_meV_per_magnetic_atom": 29}]}, "structure": {"cell": {"a": 4.155, "c": 16.454}, "sites": [["Fr", "2c", "1/3", "2/3", 0.25], ["U", "2a", 0, 0, 0], ["S", "4f", "1/3", "2/3", 0.5916]], "relaxed_in": "r²SCAN+rVV10", "starting_structure": "a guess, made by putting other elements into another crystal's structure, with its cell estimated from like compounds, by learned potentials and a fit to DFT's volumes"}, "ground_state": {"method": "r²SCAN+rVV10", "program": "dft", "energy_above_hull_meV_per_atom": null}, "notes_on_the_results": {"notes": ["By their coarse meshes of k-points, the list's energies can be several meV off.", "The magnetic order is undecided, since the lowest states are too close to rank with confidence. One of them has opposed spins and no net moment, and the values are for another.", "This is the lowest state found from nine collinear starts. The list's distances and energies, per U, are from rougher runs with fewer k-points, on the structure relaxed from parallel spins. With the two compared states relaxed and with the full k-points, the best other state of short period (spins opposed in none of the pairs at 4.16 Å and all at 8.23 Å) lies 1.6 meV per U higher. An order that turns over less often, as with two layers up and two down, or unevenly, as with one spin in four, lies closer to parallel spins, at +0.6 meV per U with the full k-points, but isn't counted as the best other state. The list leaves out further states, from +48 up.", "It is a half-metal, with its gap in the minority spin. Spin–orbit coupling, which is left out, splits the 5f bands of uranium, and DFT can miss strong correlation in them, so the real states at the Fermi level may be quite different.", "The ground state's bands, in r²SCAN+rVV10, touch or overlap only slightly, and that functional can close a real gap.", "The f electrons can settle in several states here, and a plain start needn't reach the lowest. So after a first relaxation and search of the magnetic orders, the DFT code searched for it, on coarse settings and with no symmetry imposed. The r²SCAN+rVV10 structure and order were then found again, starting from that search's orbitals, which may have less symmetry than the structure that is given. A lower state may still exist, as in a larger cell. The starts and orders that this record tells of are the second search's. Each search of the orbitals was also tried with a negligible U, of 10⁻⁶ eV, which can change where it ends. The crystal isn't compared with competing phases, since their orbitals weren't searched in that way. The ground state wasn't run with spin–orbit coupling, since such a run can't be started from chosen orbitals here."]}}